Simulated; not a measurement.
{"formula": "Sr4SbAs2", "space_group": "I-42d", "property": "orbital make-up of the electronic states", "method": {"name": "r²SCAN+rVV10, with Löwdin's projections of the states", "program": "our DFT code", "known_error": "In our tests on 61 crystals, our DFT code and VASP agreed within 0.05 eV on a centre and 1 point on a share nine times in ten, but another choice of orbitals often changes a share by 10 to 60% of itself, and typically moves a centre by 0.1 eV, or by 0.3 for an early metal's d and 0.7 for a metal's p."}, "notes": ["Our DFT code projects the states on free atoms' orbitals, made orthogonal by Löwdin's method, and our own script averages over energy, so counts and shares are approximate.", "A shell's centre is the mean energy of the middle 80% of its filled states, over all its element's atoms, and its marks are the means around their 10% and 90% points. Its count includes its share of the bonds, so a formally empty shell has one too.", "Energies are from the Fermi level, and states are counted down to −17 eV. A shell may have gaps between its marks, so its centre is a mean and needn't be a level. Weight in a distant band can pull a mark far out, and the centre too.", "Densities of states are of both spins, and are converged to about 5%, except beside narrow peaks and in dips. Those at the Fermi level are averaged over about 0.1 eV, so beside a steep edge they take in its tail.", "The rest of the states lies in shells that aren't named, such as most elements' outer s, or in no orbital, as between the atoms. Most metals' empty p shells aren't projected on, so their neighbours' counts and shares take in part of that weight.", "The empty d shell of Sr is projected on for the shares, and not for the counts.", "The d shell of Sr is wide enough to take in part of the neighbours' states, so its weight at the Fermi level can be too high.", "These states are calculated without spin–orbit coupling, which would split Sb 5p."], "structure": {"cell": {"a": 9.634, "c": 9.531}, "sites": [["Sr", "16e", 0.0726, 0.1742, 0.311], ["Sb", "4a", 0, 0, 0], ["As", "8d", 0.374, 0.25, 0.125]], "relaxed_in": "r²SCAN+rVV10", "starting_structure": "a calculated one from the Alexandria database"}, "values": {"filled_shells": {"Sb 5s": {"electrons_per_atom": 1.8, "centre_eV": -7.99, "lower_mark_eV": -8.1, "upper_mark_eV": -7.6}, "Sb 5p": {"electrons_per_atom": 4.7, "centre_eV": -1.01, "lower_mark_eV": -2.1, "upper_mark_eV": -0.2}, "As 4s": {"electrons_per_atom": 1.8, "centre_eV": -9.09, "lower_mark_eV": -9.3, "upper_mark_eV": -8.9}, "As 4p": {"electrons_per_atom": 4.8, "centre_eV": -0.93, "lower_mark_eV": -2.0, "upper_mark_eV": -0.2}}, "states_at_the_fermi_level_per_eV_per_atom": 0.84, "mean_states_per_eV_per_atom_in_ranges_from_the_fermi_level": {"−1.5 to 0 eV": 1.18, "−0.3 to 0 eV": 1.07, "0 to 0.3 eV": 0.43, "0 to 1.5 eV": 0.098}, "shares_at_the_fermi_level_percent": {"As 4p": 45, "Sb 5p": 30, "Sr 4d": 22, "the rest": 3}, "states_at_the_fermi_level_per_eV_per_atom_of_its_element": {"Sr 4d": 0.32, "Sb 5s": 0.01, "Sb 5p": 1.76, "As 4s": 0.007, "As 4p": 1.34}}, "ground_state": {"method": "r²SCAN+rVV10", "program": "our DFT code", "energy_above_hull_meV_per_atom": 56, "magnetic_order": "none"}, "notes_on_the_results": {"notes": ["Within 1.5 eV of the Fermi level the density of states, per eV and atom and averaged over about 0.1 eV, is highest (1.70) at −1.00 eV. It stays above half of that from −1.18 to −0.03 eV. Within 1.5 eV of the Fermi level it is lowest (0.000) at +1.40 eV."]}, "run_times": {"this_property": ["Our DFT code, r²SCAN+rVV10 single point with density of states, 2 runs (14 atoms, 6×6×6 k-mesh, 10×10×10 k-mesh for the density of states): 98 s to 2.3 min each on 16 vCPUs (Intel Xeon).", "Of these, the runs added for the analysis of the shells (methods run: r²SCAN+rVV10) used 37 vCPU-minutes.", "Of these, the runs added for the analysis of the Fermi level (methods run: r²SCAN+rVV10) used 26 vCPU-minutes.", "A calculation may also rest on runs that weren't added for it."]}}